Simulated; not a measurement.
{"formula": "GaP", "crystal": "GaP", "space_group": "F-43m", "property": "how much a point defect lowers the lattice thermal conductivity", "of": {"defect": "O between the atoms", "charge": 0, "unpaired_electrons": 0, "masses_amu": {"O": 16.0}, "1e20_per_cm3_as_percent_of_the_atoms": 0.2}, "series": ["Defects between the atoms in GaP, at a charge of 0, as scatterers of heat", "O between the atoms in GaP, at each charge, as a scatterer of heat", "O between the atoms in different crystals, at a charge of 0, as a scatterer of heat"], "method": {"programs": "VASP 6.6.1 for the forces, phono3py 4.13 for three-phonon scattering and the Boltzmann equation, FourPhonon 1.3 for four-phonon scattering, and our own scripts for the sum over the three lowest branches, isotope scattering (by Tamura's formula), relaxations, force constants and T-matrix", "steps": ["The defect's spin and starting structure were taken from a separate search of ours in VASP, among several structures. By that search's energies in r²SCAN, set against HSE06's band edges, this is its stable charge for Fermi levels from 0 to 2.01 eV above the valence-band top, in a gap of 2.26 eV.", "It was relaxed in r²SCAN in supercells of 64 and 216 sites, and from r²SCAN's structure in HSE06 and in PBEsol in 64, each at that method's own lattice constants. Since one k-point can distort a defect in the small supercell, r²SCAN relaxed it there with 4 symmetric ones, and the force that one alone then leaves was taken out of the other two methods' relaxations. Its distances and stretching constants are given for the large supercell in r²SCAN, and for the small one in the other two.", "In each of those, force constants were calculated for the guest and its first neighbours, and for any far-moved or spin-bearing atoms and their neighbours, by moves of ±0.02 Å, with symmetry used for equivalent atoms. In r²SCAN's small supercell that was done for the nearest 16 atoms, out to about the second neighbours, and every method takes the outer ones' part from there. HSE06 and PBEsol take the change from the small supercell to the large one from r²SCAN. Further out, to about 11 Å, the change in the force constants comes from the defect's strain and the pure crystal's third-order constants.", "Each phonon's rate of scattering is the T-matrix's, which holds to all orders for one defect in an endless crystal (after Mingo and others, 2010). It's averaged over the defect's orientations, multiplied by the concentration, and added to the phonon's other rates. A rate that is given for a frequency is a weighted mean over the phonons within about 12% of it, each scaled to it as the fourth power (or within about 20% and as the square, for the pure crystal's). So near a sharp resonance it can be far from the rate at that very frequency. Mass and bonds interfere, so their separate parts don't add up to the whole. A resonance here is a frequency at which one scattering channel's phase shift rises through an odd multiple of π/2, where that channel scatters as strongly as it can. It may be sharp or very broad, and is counted only if the shift goes on by at least 0.1π before it falls back. The shifts are found with the crystal's spectrum smoothed over about 0.2% of its highest frequency, so a resonance that needs a sharper feature of that spectrum, such as a flat band's edge, isn't counted. In 200 tests on coarser grids of frequencies and wavevectors, 96% gave the same result within 3%. In the others the lowest resonance moved by up to 60%, or was found on only one grid.", "The pure crystal was relaxed in each method, at 0 K and with no thermal expansion. HSE06's was relaxed in r²SCAN with the hybrid's change in the forces and stress added, as found in a supercell of 64 atoms.", "Its harmonic force constants come from moving each atom by ±0.02 Å, in r²SCAN in a supercell of 216 atoms. HSE06's and PBEsol's are those, plus the method's own difference from r²SCAN in 64 atoms. Each supercell has one k-point, away from Γ, and a cutoff of 420 eV. The host's Ga has its d shell in the PAW core. The dipoles' long-range part has VASP's Born charges in PBEsol, and the electronic permittivity in r²SCAN from our DFT code. It's multiplied by 1.02 in HSE06 and 0.89 in PBEsol, as fitted to their distant force constants.", "Its third- and fourth-order constants were fitted to the forces in small, randomly shaken supercells, in r²SCAN and in PBEsol. HSE06 has no fit of its own. It takes r²SCAN's, with the third order multiplied by 1.01, the ratio of the two methods' cubic forces in one shaken supercell.", "The conductivity is the lattice's alone, with three-phonon, four-phonon and natural isotope scattering, and is a mean over directions unless one is named. Relaxation times were summed over a mesh of 29,791 wavevectors, except in the three lowest branches, which our own script summed over 6,000 distinct ones that crowd towards Γ. There the three- and four-phonon rates are interpolated, with the three-phonon ones near Γ calculated on meshes two and four times as fine. For longer waves than were calculated, both are taken to fall as the square of the frequency. What the full solution of the Boltzmann equation adds to the relaxation times' result was taken from a mesh of 9,261 wavevectors, and the tunnelling between branches was added."], "known_error": "This method missed our pass mark against measurements at 300 K. For 11 impurities that give few free carriers, r²SCAN's added thermal resistivity is typically off by a factor of 1.6, either way, where the mark was 1.5. The worst three are off by 2.5 to 3, and the conductivity itself typically by 22%. Of 21 pairs of their samples that differ clearly, 15 are in the right order. A twelfth impurity gave no result. No interstitial is in that check. The change in the force constants is cut off beyond the nearest atoms, in every method alike. Against r²SCAN's own forces for a frozen sound wave, on ten dopants, that put the bonds' part of the scattering off by about 10% in the middle of the acoustic band, and by a typical factor of 1.5 (2.7 at worst) at the lowest frequencies tested, either way. Against published calculations of 12 defects, r²SCAN's added resistivity is within 40% for nine. For three shallow dopants it's about two to four times smaller than theirs, which we haven't explained."}, "results": {"r²SCAN": {"mean_conductivity_at_300_K_W_per_m_K": {"pure": 103, "1e17 per cm³": 103, "1e18 per cm³": 101, "1e19 per cm³": 90.3, "1e20 per cm³": 54.1, "1e21 per cm³": 22.4}, "defects_per_cm3_that_lower_it_by": {"a tenth": 7.9e+18, "half": 1.2e+20}, "with_1e20_defects_per_cm3": {"fall_at_300_K_percent": 47, "added_thermal_resistivity_at_300_K_m_K_per_kW": 8.8, "conductivity_at_300_K_with_part_of_the_scattering_W_per_m_K": {"the change of the bonds alone, as if the guest had no mass": 50.4}, "other_conductivities_W_per_m_K": {"at 200 K": {"pure": 173, "with_defects": 76.9}, "at 400 K": {"pure": 71.1, "with_defects": 42.2}, "at 600 K": {"pure": 42.1, "with_defects": 29.2}, "with boundaries that limit free paths to 20 nm, at 300 K": {"pure": 8.03, "with_defects": 6.7}, "with boundaries that limit free paths to 100 nm, at 300 K": {"pure": 22.3, "with_defects": 15.3}, "with boundaries that limit free paths to 1000 nm, at 300 K": {"pure": 58.9, "with_defects": 32.0}}, "below_which_half_of_the_heat_is_carried_by_relaxation_times_at_300_K": {"frequency_THz": {"pure": 2.1}, "free_path_nm": {"pure": 770}}, "mean_scattering_rates_of_phonons_at_300_K_per_ns": {"0.5 THz": {"by_the_defects": 0.0031, "by_their_bonds_alone": 0.0023, "in_the_pure_crystal": 0.77}, "1 THz": {"by_the_defects": 6.8, "in_the_pure_crystal": 5.0}, "1.5 THz": {"by_the_defects": 1.4, "by_their_bonds_alone": 86, "in_the_pure_crystal": 3.6}, "2 THz": {"by_the_defects": 6.2, "by_their_bonds_alone": 9.2, "in_the_pure_crystal": 3.9}, "3 THz": {"by_the_defects": 42, "by_their_bonds_alone": 41, "in_the_pure_crystal": 28}, "4 THz": {"by_the_defects": 37, "by_their_bonds_alone": 30, "in_the_pure_crystal": 160}}}, "lowest_resonance": {"frequency_THz": 1.1}, "the_guest's_neighbours": [{"to": "1 P", "distance_Å": 1.57, "stretching_constant_eV_per_Å2": 31.2}, {"to": "1 Ga", "distance_Å": 1.84, "stretching_constant_eV_per_Å2": 14.9}, {"to": "1 Ga", "distance_Å": 2.75, "stretching_constant_eV_per_Å2": 0.8}, {"to": "1 P", "distance_Å": 3.01, "stretching_constant_eV_per_Å2": 1.8}, {"to": "1 P", "distance_Å": 3.08, "stretching_constant_eV_per_Å2": 1.7}], "principal_stiffnesses_against_moving_that_atom_alone_eV_per_Å2": {"O": [0.9, 5.0, 49.6]}}, "HSE06": {"mean_conductivity_at_300_K_W_per_m_K": {"pure": 113, "1e17 per cm³": 113, "1e18 per cm³": 110, "1e19 per cm³": 94.6, "1e20 per cm³": 51.8, "1e21 per cm³": 22.4}, "defects_per_cm3_that_lower_it_by": {"a tenth": 5.3e+18, "half": 7.8e+19}, "with_1e20_defects_per_cm3": {"fall_at_300_K_percent": 54, "added_thermal_resistivity_at_300_K_m_K_per_kW": 10, "conductivity_at_300_K_with_part_of_the_scattering_W_per_m_K": {"the change of the bonds alone, as if the guest had no mass": 52.5}, "other_conductivities_W_per_m_K": {"at 200 K": {"pure": 189, "with_defects": 72.7}, "at 400 K": {"pure": 78.3, "with_defects": 41.1}, "at 600 K": {"pure": 46.7, "with_defects": 29.2}, "with boundaries that limit free paths to 20 nm, at 300 K": {"pure": 8.41, "with_defects": 6.91}, "with boundaries that limit free paths to 100 nm, at 300 K": {"pure": 23.6, "with_defects": 15.6}, "with boundaries that limit free paths to 1000 nm, at 300 K": {"pure": 63.2, "with_defects": 30.9}}, "below_which_half_of_the_heat_is_carried_by_relaxation_times_at_300_K": {"frequency_THz": {"pure": 2.1}, "free_path_nm": {"pure": 840}}, "mean_scattering_rates_of_phonons_at_300_K_per_ns": {"0.5 THz": {"by_the_defects": 0.0029, "by_their_bonds_alone": 0.0022, "in_the_pure_crystal": 0.75}, "1 THz": {"by_the_defects": 0.12, "by_their_bonds_alone": 0.06, "in_the_pure_crystal": 4.4}, "1.5 THz": {"by_the_defects": 37, "by_their_bonds_alone": 2.6, "in_the_pure_crystal": 3.4}, "2 THz": {"by_the_defects": 7.3, "by_their_bonds_alone": 37, "in_the_pure_crystal": 3.5}, "3 THz": {"by_the_defects": 44, "by_their_bonds_alone": 43, "in_the_pure_crystal": 24}, "4 THz": {"by_the_defects": 36, "by_their_bonds_alone": 29, "in_the_pure_crystal": 120}}}, "lowest_resonance": {"frequency_THz": 1.4}, "the_guest's_neighbours": [{"to": "1 P", "distance_Å": 1.57, "stretching_constant_eV_per_Å2": 32.4}, {"to": "1 Ga", "distance_Å": 1.84, "stretching_constant_eV_per_Å2": 15.1}, {"to": "1 Ga", "distance_Å": 2.73, "stretching_constant_eV_per_Å2": 0.7}, {"to": "1 P", "distance_Å": 3.0, "stretching_constant_eV_per_Å2": 2.0}, {"to": "1 P", "distance_Å": 3.07, "stretching_constant_eV_per_Å2": 1.7}], "principal_stiffnesses_against_moving_that_atom_alone_eV_per_Å2": {"O": [1.0, 4.5, 51.9]}}, "PBEsol": {"mean_conductivity_at_300_K_W_per_m_K": {"pure": 98.3, "1e17 per cm³": 98.1, "1e18 per cm³": 96.7, "1e19 per cm³": 86.1, "1e20 per cm³": 52.8, "1e21 per cm³": 21.1}, "defects_per_cm3_that_lower_it_by": {"a tenth": 7.6e+18, "half": 1.2e+20}, "with_1e20_defects_per_cm3": {"fall_at_300_K_percent": 46, "added_thermal_resistivity_at_300_K_m_K_per_kW": 8.8, "conductivity_at_300_K_with_part_of_the_scattering_W_per_m_K": {"the change of the bonds alone, as if the guest had no mass": 51.9}, "other_conductivities_W_per_m_K": {"at 200 K": {"pure": 168, "with_defects": 76.7}, "at 400 K": {"pure": 66.4, "with_defects": 40.4}, "at 600 K": {"pure": 38.3, "with_defects": 27.3}, "with boundaries that limit free paths to 20 nm, at 300 K": {"pure": 8.13, "with_defects": 6.75}, "with boundaries that limit free paths to 100 nm, at 300 K": {"pure": 22.0, "with_defects": 15.2}, "with boundaries that limit free paths to 1000 nm, at 300 K": {"pure": 56.3, "with_defects": 31.4}}, "below_which_half_of_the_heat_is_carried_by_relaxation_times_at_300_K": {"frequency_THz": {"pure": 2.0}, "free_path_nm": {"pure": 760}}, "mean_scattering_rates_of_phonons_at_300_K_per_ns": {"0.5 THz": {"by_their_bonds_alone": 0.028, "in_the_pure_crystal": 0.88}, "1 THz": {"by_the_defects": 0.29, "in_the_pure_crystal": 3.4}, "1.5 THz": {"by_the_defects": 1.2, "by_their_bonds_alone": 2.3, "in_the_pure_crystal": 3.5}, "2 THz": {"by_the_defects": 12, "by_their_bonds_alone": 11, "in_the_pure_crystal": 5.6}, "3 THz": {"by_the_defects": 41, "by_their_bonds_alone": 39, "in_the_pure_crystal": 32}, "4 THz": {"by_the_defects": 45, "by_their_bonds_alone": 34, "in_the_pure_crystal": 110}}}, "the_guest's_neighbours": [{"to": "1 P", "distance_Å": 1.59, "stretching_constant_eV_per_Å2": 28.6}, {"to": "1 Ga", "distance_Å": 1.87, "stretching_constant_eV_per_Å2": 13.6}, {"to": "1 Ga", "distance_Å": 2.71, "stretching_constant_eV_per_Å2": 0.7}, {"to": "1 P", "distance_Å": 2.99, "stretching_constant_eV_per_Å2": 1.6}, {"to": "1 P", "distance_Å": 3.06, "stretching_constant_eV_per_Å2": 1.6}], "principal_stiffnesses_against_moving_that_atom_alone_eV_per_Å2": {"O": [0.7, 5.4, 45.0]}}}, "structure": {"host": {"cell_in_Å": {"r²SCAN": {"a": 5.467}, "HSE06": {"a": 5.463}, "PBEsol": {"a": 5.474}}, "sites_in_r²SCAN": [["Ga", "4a", 0.0, 0.0, 0.0], ["P", "4c", 0.25, 0.25, 0.25]], "starting_structure": "a measured one from the Crystallography Open Database"}, "the_guest's_place_in_r²SCAN_as_fractions_of_the_cell": [0.55, 0.331, 0.815], "nearby_atoms_in_r²SCAN_in_Å_from_the_guest_with_x_along_a_and_y_in_the_plane_of_a_and_b": [["O", 0.0, 0.0, 0.0], ["P", 1.27, -0.7, -0.62], ["Ga", -0.57, 1.2, 1.28], ["Ga", -0.21, -1.99, -1.89], ["P", -1.75, 2.42, -0.32], ["P", -1.74, -0.41, 2.5], ["Ga", 2.53, 0.9, -1.79], ["Ga", 2.52, -1.87, 0.99], ["P", -1.61, -0.46, -3.07], ["Ga", -2.97, 0.92, -1.69], ["P", 1.1, 2.34, 2.43], ["P", -1.61, -3.16, -0.37], ["Ga", -2.98, -1.78, 1.0], ["P", 1.09, 2.28, -3.06], ["Ga", -0.28, 3.66, -1.7], ["P", 1.08, -3.16, 2.37], ["Ga", -0.28, -1.79, 3.76]]}, "notes": {"on all the methods": ["These values are for this defect alone, spread at random, with no clusters or precipitates. The higher concentrations may be far more than the crystal can dissolve.", "Spin–orbit coupling is left out.", "In r²SCAN, the added resistivity at 1e20 per cm³ changes by under 0.1% without the finest mesh of wavevectors, by relaxation times, and by 1.1% if the second neighbours' own force constants come from the strain alone.", "The pure crystal's own force constants and scattering rates were calculated once beforehand, in 113 core-hours, which the runs below leave out."], "on r²SCAN": ["The guest is held so loosely that it would move by 0.41 Å (root mean square) along its softest direction at 300 K, against 0.08 Å in the pure crystal. Harmonic force constants describe that poorly, so these values are rough."], "on HSE06": ["The guest is held so loosely that it would move by 0.32 Å (root mean square) along its softest direction at 300 K, against 0.08 Å in the pure crystal. Harmonic force constants describe that poorly, so these values are rough."], "on PBEsol": ["The guest is held so loosely that it would move by 0.73 Å (root mean square) along its softest direction at 300 K, against 0.09 Å in the pure crystal. Harmonic force constants describe that poorly, so these values are rough."]}, "run_times": ["r²SCAN relaxation in VASP, 4 runs (65 to 217 atoms): 271 to 1,644 s each on 32 vCPUs (AMD EPYC, Intel Xeon).", "r²SCAN relaxation in VASP (65 atoms): 69 s on 16 vCPUs (AMD EPYC).", "r²SCAN force constants in VASP, 2 runs (65 atoms): 528 to 2,438 s each on 16 vCPUs (AMD EPYC, Intel Xeon).", "the change in the force constants, and the supercell's stability, 4 runs: 2 s each on 4 vCPUs (AMD EPYC).", "r²SCAN force constants in VASP, 9 runs (217 atoms): 1,104 to 2,168 s each on 32 vCPUs (AMD EPYC, Intel Xeon).", "the T-matrix, and the Boltzmann equation in phono3py, 3 runs: 366 to 419 s each on 16 vCPUs (AMD EPYC).", "the scattering's phase shifts, for any resonances, 3 runs: 86 to 99 s each on 16 vCPUs (AMD EPYC).", "HSE06 relaxation in VASP (65 atoms): 869 s on 16 vCPUs (AMD EPYC).", "HSE06 force constants in VASP, 3 runs (65 atoms): 877 to 3,068 s each on 16 vCPUs (AMD EPYC, Intel Xeon).", "PBEsol relaxation in VASP (65 atoms): 96 s on 16 vCPUs (AMD EPYC).", "PBEsol force constants in VASP (65 atoms): 567 s on 16 vCPUs (Intel Xeon)."]}